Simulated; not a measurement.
{"formula": "Ca3Ni3PdO8", "space_group": "R-3m", "property": "lattice thermal conductivity", "of": {"temperature_K": 300}, "method": {"name": "the phonons' Boltzmann equation with three-phonon, four-phonon and isotope scattering but none by spins, and wave-like tunnelling between branches, on forces from r²SCAN+U", "program": "The DFT code, phono3py 4.13 and FourPhonon 1.3, with our own scripts for the force constants", "known_error": "In our test of r²SCAN near 300 K on 44 crystals that are bonded in three dimensions, it lay typically 13% above single crystals' measured values and 50% above polycrystals', and one in ten was off by a factor of 2. None of those was a metal or a magnet, or held hydrogen."}, "notes": ["Ni and Pd are ordered here on sites with like surroundings, over which a real sample may mix them at random. The conductivity is the ordered model's. Scattering by disorder is left out, so the disordered alloy's may be several times lower, above all where it mixes unlike masses.", "The conductivity is a mean over directions, for the perfect lattice as it is at 0 K, whether or not that survives to this temperature.", "The force constants were fitted to the forces in 44 randomly displaced supercells, with Born charges found by perturbation theory with PBEsol+U, on the crystal as relaxed in that, with a U of 6.2 eV on Ni.", "The forces are those of the antiferromagnetic state that was calculated, at 0 K. Heat that the spins carry is left out, and so is their scattering of phonons. That scattering would lower the lattice's part, above all where the spins are disordered. In our test at 300 K, MnF₂, MnO and MnTe, and NiO and Fe₂O₃ with a U, came out at 0.7 to 1.4 times their measured conductivities, but Cr₂O₃ at 3.4 times.", "The strongest bonds set the cubic forces' share, which says little of a loosely held atom.", "The carriers' medians are weighted by the heat that each mode carries, and that of the free path needn't be the product of the other two. These medians follow whichever modes still carry the heat, so more scattering can raise them.", "Branches are counted from the lowest at each wavevector.", "The phonons' mesh has 441 wavevectors, and a listed mode's share of the heat is that of all its equivalent wavevectors together. The modes nearest Γ also stand for the longer waves that the mesh misses, so their shares, and those of the lowest frequencies, depend on the mesh.", "Tunnelling between branches is in the conductivity, and is left out of the shares of the heat and of the medians.", "An element's sites are numbered in the order in which the structure lists them.", "The heat capacity and the diffusivity too are the vibrations' alone.", "Wavevectors q are in the reciprocal axes of the conventional cell.", "The remaining notes are on the crystal's structure and ground state.", "In our tests on oxides of divalent Mn or Ni, the gap in r²SCAN with a U was mostly too narrow, by up to 1.8 eV.", "r²SCAN+U can choose the wrong magnetic order, or give one to a crystal that really has none."], "structure": {"cell": {"a": 6.257, "c": 15.488}, "sites": [["Ca", "9d", 0.5, 0, 0.5], ["Ni", "9e", 0.5, 0, 0], ["Pd", "3a", 0, 0, 0], ["O", "6c", 0, 0, 0.2584], ["O", "18h", 0.1598, 0.8402, 0.0687]], "relaxed_in": "r²SCAN+U (U = 2.4 eV on Ni)", "starting_structure": "a calculated one from the Alexandria database"}, "values": {"conductivity_W_per_m_K": 9.5, "conductivity_by_axis_W_per_m_K": {"a": 9.2, "b": 9.2, "c": 10}, "isotopically_pure_conductivity_W_per_m_K": 9.6, "conductivity_in_100_nm_grains_W_per_m_K": 5.8, "conductivity_by_axis_within_one_100_nm_grain_W_per_m_K": {"a": 6.0, "b": 6.0, "c": 5.5}, "frequency_below_which_heat_is_carried_in_100_nm_grains_cm-1": {"50%": 105, "90%": 231}, "percent_of_heat_by_the_lowest_three_branches_in_100_nm_grains": 72, "lattice_thermal_diffusivity_mm2_per_s": 3.4, "isochoric_heat_capacity_MJ_per_m3_K": 2.82, "heat_carriers": {"median_free_path_nm": 55, "median_speed_km_per_s": 3.6, "median_lifetime_ps": 15, "percent_of_heat_capacity_that_carries_half_the_heat": 0.77}, "frequency_below_which_heat_is_carried_cm-1": {"50%": 78, "90%": 188}, "percent_of_heat_by_frequency_cm-1": {"0 to 50": 26, "50 to 75": 19, "75 to 100": 19, "100 to 125": 15, "125 to 150": 7, "150 to 175": 3, "175 to 200": 2, "200 to 225": 3, "225 to 250": 2, "over 250": 5}, "percent_of_heat_by_branch": {"1": 31, "2": 24, "3": 27, "4": 4, "5": 1, "6": 1, "7 to 45": 11}, "modes_that_carry_the_most_heat": [{"branch": 3, "at": "q = (0, 0, 1/3)", "equivalent_wavevectors": 2, "frequency_cm-1": 48, "speed_km_per_s": 6.6, "lifetime_ps": 74, "percent_of_heat": 6.2}, {"branch": 2, "at": "q = (0, 1/7, 1/3)", "equivalent_wavevectors": 6, "frequency_cm-1": 44, "speed_km_per_s": 3.8, "lifetime_ps": 76, "percent_of_heat": 6.1}, {"branch": 1, "at": "q = (0, 1/7, 1/3)", "equivalent_wavevectors": 6, "frequency_cm-1": 41, "speed_km_per_s": 3.5, "lifetime_ps": 80, "percent_of_heat": 5.5}, {"branch": 3, "at": "q = (1/7, 0, 0)", "equivalent_wavevectors": 6, "frequency_cm-1": 61, "speed_km_per_s": 6.8, "lifetime_ps": 16, "percent_of_heat": 5.1}, {"branch": 1, "at": "q = (1/7, 1/7, 0)", "equivalent_wavevectors": 6, "frequency_cm-1": 57, "speed_km_per_s": 3.7, "lifetime_ps": 62, "percent_of_heat": 4.2}, {"branch": 3, "at": "q = (1/7, 0, 1/3)", "equivalent_wavevectors": 6, "frequency_cm-1": 76, "speed_km_per_s": 6.3, "lifetime_ps": 18, "percent_of_heat": 4.0}, {"branch": 1, "at": "q = (1/7, 0, 2/3)", "equivalent_wavevectors": 6, "frequency_cm-1": 65, "speed_km_per_s": 3.8, "lifetime_ps": 39, "percent_of_heat": 2.4}, {"branch": 1, "at": "q = (1/7, 0, 0)", "equivalent_wavevectors": 6, "frequency_cm-1": 34, "speed_km_per_s": 3.7, "lifetime_ps": 23, "percent_of_heat": 2.1}], "heat_capacity_weighted_anharmonic_linewidth_percent_of_frequency": 1.7, "cubic_forces_at_classical_thermal_displacements_percent_of_harmonic": 15, "four_phonon_percent_of_heat_carrying_phonons_scattering": 4, "tunnelling_percent_of_conductivity": 5}, "ground_state": {"method": "r²SCAN+U", "program": "dft", "energy_above_hull_meV_per_atom": 40, "magnetic_order": "antiferromagnetic"}, "notes_on_the_results": {"notes": ["The conductivity would be 4% higher without four-phonon scattering, and unchanged in the relaxation-time approximation.", "Our own correction for the longest sound waves, which phono3py's mesh samples poorly, gives 14% of the conductivity.", "The grains' walls are taken to scatter every phonon. The conductivity in grains includes 0.46 W/(m K) of tunnelling, which was calculated again with the walls' scattering added to the modes' widths. The values by axis within one grain include tunnelling.", "Tunnelling isn't calculated again for the mean values without four-phonon scattering and with one isotope of each element, but is held at 0.46 W/(m K).", "By the fitted force constants, the lowest optical mode at Γ is 119 cm⁻¹, moving the atoms mostly perpendicular to c, with 95% of its kinetic energy on Ca; and the lowest mode of the waves that double the cell, at q = (0, 0, 3/2), is 92 cm⁻¹, moving the atoms mostly perpendicular to c, with 88% of its kinetic energy on Ca and 12% on O (12% on O2). A mode can be low because its atoms are heavy, so these shares needn't show which atom is held most loosely.", "A separate calculation of its harmonic spectrum, by frozen waves, found no imaginary mode at its own wavevectors."]}, "run_times": {"this_property": ["Drawing of randomly displaced supercells: 2 s on 4 vCPUs (AMD EPYC).", "r²SCAN+U single point, 48 runs (spin-polarised): from 39 s (90 atoms, 6 k-points) to 7.5 min (150 atoms, 18 k-points) on 16 vCPUs (AMD EPYC), summing to 82 min.", "PBEsol+U single point (30 atoms, 32 k-points, spin-polarised): 16 s on 4 vCPUs (AMD EPYC).", "PBEsol+U single point (30 atoms, 108 k-points, spin-polarised): 16 s on 16 vCPUs (AMD EPYC).", "PBEsol+U relaxation (30 atoms, 32 k-points, spin-polarised, 6 steps): 13 s on 16 vCPUs (AMD EPYC).", "PBEsol+U single point with band energies, 3 runs (30 atoms, 108 k-points, spin-polarised): from 17 s (bands at 11 k-points) to 26 s (bands at 40 k-points) on 16 vCPUs (AMD EPYC), summing to 66 s.", "PBEsol+U DFPT permittivity and Born charges with their ground state (30 atoms, 49 k-points, further k-points of its own for the field's response, spin-polarised): 89 s on 16 vCPUs (AMD EPYC).", "phono3py and FourPhonon, phonon Boltzmann transport with three-phonon scattering and randomly sampled four-phonon processes, after a fit of force constants to given forces (15 atoms, 441 three-phonon q-points): 4.0 min on 16 vCPUs (AMD EPYC).", "Together these used 24 vCPU-hours."]}}